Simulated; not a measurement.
{"material": "amorphous SiO₂/largely crystalline HfO₂ with an oxide layer of Ti", "family": "dipole layers between amorphous silica and largely crystalline hafnia", "design": {"dopant": "Ti", "codopant": null, "share": 50}, "added_cations_1e14_per_cm2": {"Ti": 7.26}, "method": "Learned potentials made this structure. NEP89 quenched the two films, and PET-MAD relaxed them, and then, with every mass set to 25 u, melted the middle of the stack at 5000 K, held it at 3200 K for 4.5 ps, cooled it to 1400 K in 9 ps and then to 100 K, and relaxed it. r²SCAN at 500 eV (PAW, Γ point, dipole correction) then relaxed it for up to 12 steps, towards 0.12 eV/Å. Atoms tagged 0 stayed where the potentials put them, and those tagged 2 moved as one body. The undoped stacks' and crystalline oxides' values were calculated beforehand in the DFT code, with the same PAW files. A threshold shift is the vacuum step of a blank, which is the same stack with a layer of HfO₂, less this stack's.", "check_against_measurements": "This method missed its check: for six elements, differences between mean shifts were 0.32 V off, where 0.25 was allowed and predicting no change gives 0.44. That supports a large change's direction, and not its size. The other quantities are unchecked. Measured with Ti alone, in other stacks: about +0.25 V for 1 nm of its oxide (Maeng et al., Applied Physics Letters 96, 082905, 2010).", "limits": "There is no silicon channel, gate metal or fixed charge, and the layer was put at the interface by hand. The potentials have no explicit long-range electrostatics. PET-MAD's energies favour large dipoles more than r²SCAN's do, so it probably exaggerates differences between layers. The slab's free faces can set its gap. The melt's height is fixed by an assumed volume for each oxide, which the added thickness mostly repeats.", "note": "This is one small glass. Its step scatters from glass to glass by 0.6 to 1.2 V, depending on the layer, so only the mean of many is a prediction. A state's shares are as the DFT code divides it among the atoms, and another division would give other shares.", "zero_of_the_shifts": "The blank only adds HfO₂ to HfO₂, which should shift nothing, yet its vacuum step lies 0.26 ± 0.05 V from that of the stack with no layer, for an unknown cause. So the zero of these shifts is unsure by about that much, and those from the blank were mostly more negative than the measured ones. This layer's mean shift is negative from the blank and positive from the stack with no layer, so the calculation doesn't show which way it moves a threshold.", "threshold_shift_of_all_cells_V": {"mean": -0.029, "standard_error": 0.062, "cells": 127, "mean_from_the_stack_with_no_layer": 0.234}, "r2SCAN": {"vacuum_step_hafnia_less_silica_eV": -1.743, "slab_gap_eV": 3.852, "highest_filled_state_shares": {"O": 0.95, "Si": 0.0, "Hf": 0.03, "Ti": 0.02}, "lowest_empty_state_shares": {"O": 0.19, "Si": 0.0, "Hf": 0.02, "Ti": 0.79}, "threshold_shift_V": 0.391, "largest_force_left_eV_per_angstrom": 0.115, "dopants": {"Ti": {"effective_coordination_number": 3.93, "oxygen_bond_angstrom": 1.819, "share_of_its_oxygens_on_Si": 0.17, "share_of_its_oxygens_on_Hf": 0.5}}, "Si_O_Si_bridges": 46, "oxygens_on_one_Si": 4, "O_O_bonds": 0}, "structure_from_the_learned_potentials": {"cell_angstrom": [10.5, 10.5, 29.0], "elements": "O O O O Si O O Si O Si O Si O O O O O Si Si O O Si Si Si O Si O O O Si O O O Si Si O O O Si O Si O O Si O Si O O Si O O O O O Si O O O O O O Si O Si Si O O O Si O O Si O O Hf O O O O O Hf O Hf Hf O O O Hf Hf O Hf Hf O O Hf Hf O O O O O O O O O Hf O O Hf Hf O O O O O O O Hf O O O Hf Hf Hf O Hf Hf O O O Hf O O O Hf O O O Hf O Hf O Hf O O Ti O O O O O O O O Ti O O Ti Ti O O O O O Ti Ti Ti Ti", "tags": "111010101100111010101010011111110101000001110000000000011001110011110001112212122212112122222111111122121221212212112121112111222212211221112122111111111111111111111111", "positions_angstrom": [[2.591, 5.7, 11.561], [7.96, 8.275, 9.902], [0.464, 1.697, 9.706], [5.884, 2.443, 5.601], [2.46, 1.577, 11.654], [0.564, 1.267, 5.516], [1.438, 1.599, 14.44], [8.22, 1.629, 8.401], [8.837, 5.976, 9.34], [3.912, 5.433, 10.613], [4.979, 0.571, 7.366], [3.121, 4.092, 7.784], [7.287, 10.352, 11.539], [0.632, 9.384, 9.789], [1.391, 8.06, 11.983], [8.508, 2.124, 5.361], [9.642, 9.425, 11.821], [9.2, 8.319, 5.978], [1.59, 8.324, 9.064], [8.0, 7.351, 5.372], [5.661, 0.976, 9.931], [5.835, 0.018, 8.619], [8.134, 8.966, 11.391], [1.862, 1.843, 8.878], [3.276, 1.653, 5.732], [4.401, 7.916, 9.101], [8.166, 1.878, 9.985], [3.367, 4.819, 9.214], [10.263, 6.041, 11.647], [1.255, 6.598, 11.272], [9.925, 3.911, 10.323], [1.282, 6.844, 9.657], [7.012, 6.582, 7.649], [9.142, 5.246, 10.738], [3.934, 6.487, 6.271], [3.095, 8.778, 9.47], [9.583, 1.3, 7.598], [5.411, 6.386, 5.576], [4.66, 1.943, 6.551], [0.157, 7.94, 5.329], [6.974, 6.236, 6.048], [1.624, 0.174, 11.879], [5.034, 4.529, 11.342], [10.45, 2.558, 10.967], [1.915, 0.639, 7.787], [9.534, 1.0, 5.994], [1.792, 3.168, 7.916], [2.84, 7.321, 5.412], [8.152, 7.243, 8.609], [7.395, 0.229, 8.213], [2.162, 9.77, 5.526], [4.149, 7.168, 7.712], [7.429, 4.682, 5.73], [3.195, 5.057, 6.496], [1.643, 8.293, 5.909], [9.549, 1.897, 12.127], [4.682, 6.835, 10.262], [9.048, 9.944, 5.727], [7.467, 2.858, 7.643], [7.64, 7.927, 12.542], [5.624, 2.965, 18.21], [6.924, 1.301, 10.923], [4.41, 3.12, 7.64], [1.981, 0.748, 6.141], [6.436, 4.121, 12.077], [2.954, 1.745, 10.086], [5.594, 8.966, 8.904], [7.739, 4.896, 11.469], [7.337, 3.072, 6.035], [9.196, 7.953, 7.581], [1.437, 8.235, 7.506], [0.699, 9.432, 11.418], [0.566, 5.743, 19.528], [0.285, 8.528, 19.986], [2.198, 0.461, 23.243], [0.446, 6.86, 23.667], [5.918, 6.027, 18.311], [2.202, 9.708, 21.659], [0.373, 0.544, 19.757], [5.699, 9.715, 21.656], [9.197, 0.462, 23.241], [5.699, 7.188, 21.856], [9.17, 9.891, 19.471], [5.698, 0.465, 23.24], [8.667, 6.081, 18.775], [3.914, 0.531, 19.853], [5.698, 1.938, 21.85], [7.355, 2.045, 17.682], [7.449, 8.302, 22.139], [7.449, 4.42, 23.612], [5.698, 5.714, 23.244], [0.45, 3.047, 22.141], [3.95, 4.419, 23.616], [0.562, 3.25, 19.948], [7.471, 7.275, 17.799], [0.526, 2.014, 18.196], [9.913, 3.993, 14.074], [3.915, 3.242, 20.019], [0.333, 3.232, 16.533], [4.747, 5.049, 15.991], [0.448, 4.417, 23.612], [9.199, 7.183, 21.846], [9.294, 1.161, 14.724], [7.452, 6.862, 23.666], [7.45, 8.588, 19.966], [7.449, 3.052, 22.138], [2.198, 7.18, 21.853], [6.195, 8.906, 14.858], [3.947, 8.3, 22.143], [9.301, 4.425, 19.6], [7.449, 9.67, 23.614], [0.447, 9.667, 23.61], [7.41, 3.717, 20.059], [2.198, 1.93, 21.852], [4.046, 8.521, 19.884], [3.939, 5.803, 19.86], [3.946, 6.86, 23.671], [5.573, 4.491, 19.585], [9.2, 1.934, 21.852], [2.021, 4.831, 15.059], [9.074, 2.89, 18.334], [2.296, 4.672, 19.544], [3.948, 3.051, 22.141], [4.027, 7.239, 18.257], [2.368, 3.294, 18.034], [2.107, 9.867, 19.523], [2.198, 5.711, 23.245], [5.698, 4.466, 21.658], [3.948, 1.61, 23.667], [3.95, 9.669, 23.616], [3.86, 1.831, 18.304], [7.447, 1.612, 23.665], [9.196, 9.711, 21.656], [8.93, 8.8, 15.05], [5.715, 9.895, 19.481], [9.199, 4.46, 21.655], [0.448, 1.609, 23.67], [10.383, 6.182, 16.559], [0.315, 7.225, 18.214], [2.666, 5.733, 17.694], [9.198, 5.713, 23.239], [9.162, 8.526, 17.864], [0.449, 8.297, 22.138], [2.201, 4.459, 21.66], [1.332, 2.776, 11.889], [3.113, 4.379, 16.367], [7.415, 0.62, 19.267], [3.7, 2.566, 16.026], [6.364, 4.55, 13.637], [2.064, 8.264, 18.227], [6.584, 2.5, 11.939], [7.34, 6.528, 15.785], [5.071, 0.348, 17.621], [3.854, 10.447, 15.084], [7.551, 7.924, 14.38], [5.901, 8.566, 17.898], [3.614, 1.742, 12.753], [4.984, 9.493, 16.151], [10.336, 2.25, 13.765], [7.302, 3.532, 16.236], [7.29, 0.52, 16.361], [2.142, 0.713, 17.947], [4.0, 8.069, 16.402], [9.701, 0.524, 17.519], [8.914, 10.438, 15.941], [3.207, 1.512, 14.573], [0.246, 4.687, 15.561], [6.452, 4.829, 15.428]]}, "structure_after_r2SCAN": {"cell_angstrom": [10.5, 10.5, 29.0], "elements": "O O O O Si O O Si O Si O Si O O O O O Si Si O O Si Si Si O Si O O O Si O O O Si Si O O O Si O Si O O Si O Si O O Si O O O O O Si O O O O O O Si O Si Si O O O Si O O Si O O Hf O O O O O Hf O Hf Hf O O O Hf Hf O Hf Hf O O Hf Hf O O O O O O O O O Hf O O Hf Hf O O O O O O O Hf O O O Hf Hf Hf O Hf Hf O O O Hf O O O Hf O O O Hf O Hf O Hf O O Ti O O O O O O O O Ti O O Ti Ti O O O O O Ti Ti Ti Ti", "tags": "111010101100111010101010011111110101000001110000000000011001110011110001112212122212112122222111111122121221212212112121112111222212211221112122111111111111111111111111", "positions_angstrom": [[2.583, 5.682, 11.565], [7.922, 8.252, 9.91], [0.456, 1.686, 9.687], [5.884, 2.443, 5.601], [2.388, 1.537, 11.648], [0.564, 1.267, 5.516], [1.107, 1.443, 14.472], [8.22, 1.629, 8.401], [8.852, 5.977, 9.328], [3.901, 5.432, 10.61], [4.979, 0.571, 7.366], [3.121, 4.092, 7.784], [7.272, 10.347, 11.542], [0.572, 9.342, 9.794], [1.366, 8.032, 11.979], [8.508, 2.124, 5.361], [9.58, 9.316, 11.86], [9.2, 8.319, 5.978], [1.563, 8.312, 9.067], [8.0, 7.351, 5.372], [5.65, 0.971, 9.931], [5.835, 0.018, 8.619], [8.059, 8.924, 11.409], [1.862, 1.843, 8.878], [3.276, 1.653, 5.732], [4.378, 7.922, 9.103], [8.14, 1.884, 9.98], [3.361, 4.812, 9.216], [10.253, 6.007, 11.64], [1.244, 6.57, 11.268], [9.902, 3.889, 10.306], [1.274, 6.824, 9.655], [7.012, 6.582, 7.649], [9.135, 5.23, 10.717], [3.934, 6.487, 6.271], [3.065, 8.774, 9.478], [9.583, 1.3, 7.598], [5.411, 6.386, 5.576], [4.66, 1.943, 6.551], [0.157, 7.94, 5.329], [6.974, 6.236, 6.048], [1.532, 0.146, 11.873], [5.025, 4.526, 11.336], [10.446, 2.543, 10.947], [1.915, 0.639, 7.787], [9.534, 1.0, 5.994], [1.792, 3.168, 7.916], [2.84, 7.321, 5.412], [8.152, 7.243, 8.609], [7.395, 0.229, 8.213], [2.162, 9.77, 5.526], [4.149, 7.168, 7.712], [7.429, 4.682, 5.73], [3.195, 5.057, 6.496], [1.643, 8.293, 5.909], [9.52, 1.82, 12.054], [4.659, 6.838, 10.263], [9.048, 9.944, 5.727], [7.467, 2.858, 7.643], [7.461, 7.895, 12.527], [5.172, 2.758, 18.146], [6.912, 1.295, 10.919], [4.41, 3.12, 7.64], [1.981, 0.748, 6.141], [6.429, 4.114, 12.051], [2.939, 1.707, 10.101], [5.571, 8.973, 8.911], [7.727, 4.882, 11.439], [7.337, 3.072, 6.035], [9.196, 7.953, 7.581], [1.437, 8.235, 7.506], [0.629, 9.382, 11.422], [0.192, 5.47, 19.412], [-0.124, 8.294, 19.952], [1.776, 0.215, 23.195], [0.024, 6.614, 23.619], [5.528, 5.792, 18.315], [1.78, 9.462, 21.611], [-0.044, 0.306, 19.708], [5.277, 9.469, 21.607], [8.775, 0.216, 23.193], [5.277, 6.942, 21.808], [8.77, 9.68, 19.433], [5.276, 0.219, 23.192], [8.344, 5.783, 18.606], [3.513, 0.275, 19.822], [5.276, 1.692, 21.802], [6.921, 1.861, 17.671], [7.028, 8.056, 22.091], [7.027, 4.174, 23.564], [5.276, 5.468, 23.196], [0.028, 2.801, 22.093], [3.528, 4.173, 23.568], [0.176, 3.003, 19.903], [7.062, 7.085, 17.87], [0.143, 1.771, 18.126], [9.666, 3.896, 14.045], [3.495, 2.985, 19.977], [-0.161, 3.182, 16.621], [4.52, 4.775, 15.812], [0.027, 4.171, 23.564], [8.777, 6.937, 21.798], [8.863, 1.108, 14.625], [7.03, 6.616, 23.618], [7.023, 8.289, 19.897], [7.027, 2.806, 22.09], [1.777, 6.934, 21.805], [5.827, 8.686, 14.831], [3.525, 8.054, 22.095], [8.912, 4.152, 19.542], [7.027, 9.424, 23.566], [0.025, 9.421, 23.562], [6.99, 3.495, 19.991], [1.777, 1.684, 21.803], [3.63, 8.277, 19.866], [3.509, 5.568, 19.867], [3.524, 6.614, 23.623], [5.14, 4.255, 19.55], [8.778, 1.688, 21.804], [1.773, 4.473, 15.028], [8.675, 2.52, 18.405], [1.902, 4.394, 19.477], [3.526, 2.805, 22.093], [3.636, 6.987, 18.24], [1.971, 2.995, 17.958], [1.696, 9.591, 19.481], [1.776, 5.465, 23.196], [5.276, 4.22, 21.609], [3.526, 1.364, 23.619], [3.528, 9.423, 23.568], [3.448, 1.554, 18.257], [7.026, 1.366, 23.617], [8.774, 9.465, 21.608], [8.561, 8.681, 15.023], [5.286, 9.65, 19.437], [8.778, 4.214, 21.607], [0.026, 1.363, 23.622], [10.189, 6.129, 16.408], [-0.136, 7.001, 18.174], [2.467, 5.376, 17.626], [8.776, 5.467, 23.19], [8.746, 8.305, 17.868], [0.028, 8.051, 22.09], [1.779, 4.213, 21.612], [1.313, 2.773, 11.856], [2.914, 4.093, 16.302], [7.005, 0.345, 19.216], [3.421, 2.248, 16.03], [6.376, 4.567, 13.611], [1.673, 7.949, 18.228], [6.566, 2.492, 11.946], [7.038, 6.406, 15.848], [4.669, 0.082, 17.568], [3.422, 10.155, 15.029], [7.226, 7.756, 14.351], [5.431, 8.31, 17.865], [3.475, 1.634, 12.828], [4.553, 9.202, 16.102], [10.043, 2.133, 13.774], [7.043, 3.376, 16.284], [6.916, 0.4, 16.326], [1.741, 0.42, 17.915], [3.574, 7.779, 16.348], [9.404, 0.261, 17.384], [8.53, 10.348, 15.83], [2.888, 1.269, 14.56], [-0.01, 4.555, 15.54], [6.268, 4.69, 15.415]]}, "run_times": ["melt and quench of 2 cells with the learned potential PET-MAD, 64 runs (168 atoms): 2,288 to 5,323 s each on 4 vCPUs (AMD EPYC, Intel Xeon).", "r²SCAN relaxation, 128 runs (168 atoms): 71 to 881 s each on 16 vCPUs (AMD EPYC, Intel Xeon).", "HSE06 single point, 4 runs (168 atoms): 429 to 846 s each on 16 vCPUs (AMD EPYC, Intel Xeon)."]}